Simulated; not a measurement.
{"formula": "Ti4Al3", "space_group": "P6/mmm", "property": "orbital make-up of the electronic states", "method": {"name": "r²SCAN, with Löwdin's projections of the states", "program": "our DFT code", "known_error": "In our tests on 61 crystals, our DFT code and VASP agreed within 0.05 eV on a centre and 1 point on a share nine times in ten, but another choice of orbitals often changes a share by 10 to 60% of itself, and typically moves a centre by 0.1 eV, or by 0.3 for an early metal's d and 0.7 for a metal's p."}, "notes": ["Our DFT code projects the states on free atoms' orbitals, made orthogonal by Löwdin's method, and our own script averages over energy, so counts and shares are approximate.", "A shell's centre is the mean energy of the middle 80% of its filled states, over all its element's atoms, and its marks are the means around their 10% and 90% points. Its count includes its share of the bonds, so a formally empty shell has one too.", "Energies are from the Fermi level, and states are counted down to −17 eV. A shell may have gaps between its marks, so its centre is a mean and needn't be a level. Weight in a distant band can pull a mark far out, and the centre too.", "Densities of states are of both spins, and are converged to about 5%, except beside narrow peaks and in dips. Those at the Fermi level are averaged over about 0.1 eV, so beside a steep edge they take in its tail.", "The rest of the states lies in shells that aren't named, such as most elements' outer s, or in no orbital, as between the atoms. Most metals' empty p shells aren't projected on, so their neighbours' counts and shares take in part of that weight."], "values": {"filled_shells": {"Ti 3d": {"electrons_per_atom": 2.9, "centre_eV": -1.16, "lower_mark_eV": -3.1, "upper_mark_eV": -0.4}, "Al 3p": {"electrons_per_atom": 2.6, "centre_eV": -3.15, "lower_mark_eV": -6.9, "upper_mark_eV": -0.8}}, "states_at_the_fermi_level_per_eV_per_atom": 0.51, "mean_states_per_eV_per_atom_in_ranges_from_the_fermi_level": {"−1.5 to 0 eV": 1.1, "−0.3 to 0 eV": 0.54, "0 to 0.3 eV": 0.6, "0 to 1.5 eV": 0.88}, "shares_at_the_fermi_level_percent": {"Ti 3d": 84, "Al 3p": 8, "the rest": 8}, "states_at_the_fermi_level_per_eV_per_atom_of_its_element": {"Ti 3d": 0.75, "Al 3p": 0.096}}, "structure": {"cell": {"a": 5.145, "c": 4.934}, "sites": [["Ti", "2c", "1/3", "2/3", 0], ["Ti", "2e", 0, 0, 0.2297], ["Al", "3g", 0.5, 0, 0.5]], "relaxed_in": "r²SCAN", "starting_structure": "a calculated one from the Alexandria database"}, "ground_state": {"method": "r²SCAN", "program": "our DFT code", "energy_above_hull_meV_per_atom": 5, "magnetic_order": "none"}, "notes_on_the_results": {"notes": ["Within 1.5 eV of the Fermi level the density of states, per eV and atom and averaged over about 0.1 eV, is highest (1.61) at −0.90 eV. It stays above half of that from −1.53 to −0.43 eV. Within 1.5 eV of the Fermi level it is lowest (0.50) at −0.05 eV."]}, "run_times": {"this_property": ["Our DFT code, r²SCAN single point with density of states (7 atoms, 448 k-points, 2,925-point k-mesh for the density of states): 14 s on 4 vCPUs (AMD EPYC)."]}}